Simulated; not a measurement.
{"formula": "CrAsO4", "space_group": "Pnma", "property": "core-level shift in X-ray photoemission", "of": {"line": "As 3d", "reference": "arsenic, in space group 166"}, "method": {"name": "r²SCAN without a U or spin–orbit coupling, with a core electron taken out of one atom in a supercell of 96 atoms, and the valence electrons relaxed (ΔSCF). Our own script subtracts the reference crystal's result", "program": "VASP 6.6.1, with our DFT code and pydefect 0.10.1 for a charged supercell's images", "known_error": "Our only tests on magnets were ten lines of Fe, Co, Ni, NiO, Co₃Sn₂S₂, CuBi₂O₄ and VN (to which r²SCAN gives moments), of which divalent Cu's lay 1.5 eV below the measured one, and the others from 0.7 below to 0.4 above, while in ionic oxides without moments most lines were about 1 eV too high."}, "notes": ["The hole leaves the supercell charged. The screening part includes a correction of +0.43 eV for its periodic images, with the electrons' permittivity of 4.5 to 4.8 that our DFT code gives in PBEsol+U.", "Where As is bonded to oxygen or fluorine, as here, its line is less sure than usual. In our tests on oxides, a second code's shifts differed from VASP's by 0.3 to 0.5 eV.", "Counted from the valence band's top, as the known error's measurements of such crystals are too, a shift tells as much of that top as of the atom's charge. Counted from the Fermi level, as most spectra are, the line would lie higher by up to that top's real distance from the conduction band. The top is r²SCAN's, whose error differs between kinds of state, so a small shift between two crystals with unlike tops may be the functional's.", "A positive shift is a higher binding energy than the reference's. The initial-state part is from the level's depth in the ground state, and the screening part is positive where the hole is screened less well than in the reference. Satellites, vibrations and surfaces are left out.", "The level's depth is from the crystal's own cell, and the screening part from two runs of the supercell with the same settings, with the hole and without. There the hole's atom is a species of its own, and the others may have softer PAW files.", "The reference was calculated at its measured structure.", "The remaining notes are on the crystal's structure and ground state.", "A real form can lie above another if it is made at high pressure or temperature. DFT can also misrank two forms, as r²SCAN puts rutile above anatase, and hcp Co above bcc.", "In our tests on oxides, the gap in r²SCAN with a U missed measured ones by 0.5 eV on average, and was about as often too wide as too narrow.", "r²SCAN+U can choose the wrong magnetic order, or give one to a crystal that really has none."], "caution": "Some of these results are doubtful; see the notes after them.", "values": {"binding_energy_from_the_valence_band_top_eV": 43.01, "binding_energy_shift_eV": 1.31, "initial_state_part_eV": 0.12, "screening_part_eV": 1.19, "counted_from": "the valence band's top", "reference_counted_from": "the Fermi level"}, "structure": {"cell": {"a": 8.991, "b": 6.28, "c": 4.778}, "sites": [["Cr", "4a", 0, 0, 0], ["As", "4c", 0.1807, 0.25, 0.4775], ["O", "4c", 0.1144, 0.25, 0.8162], ["O", "4c", 0.3707, 0.25, 0.4125], ["O", "8d", 0.1253, 0.0246, 0.3267]], "relaxed_in": "r²SCAN+U (U = 1 eV on Cr)", "starting_structure": "a calculated one from the Materials Project"}, "ground_state": {"method": "r²SCAN+U", "program": "our DFT code", "energy_above_hull_meV_per_atom": 19, "magnetic_order": "ferromagnetic", "kind_of_order_is_decided_in_this_method": false}, "notes_on_the_results": {"notes": ["The spins were started in the crystal's ferromagnetic order, but without its U. The reference, arsenic, is calculated with no moments allowed, so any shift includes what the moments themselves do.", "In the supercell of the reference, arsenic, the hole raises the Fermi level by 0.2 eV, so these energies may all be too low by up to that much.", "The remaining notes are on the crystal's structure and ground state.", "The crystal lies 19 meV per atom above another structure of this formula, one from our own calculations in space group Pbcn.", "The magnetic order is undecided, since the lowest states are too close to rank with confidence.", "The gap depends on the order: in r²SCAN+U and on the same k-points, another state, with opposed spins and no net moment, has a gap that is 0.28 eV wider."]}, "run_times": {"this_property": ["Our DFT code, PBEsol+U DFPT permittivity and Born charges with their ground state (24 atoms, 72 k-points, further k-points of its own for the field's response, spin-polarised): 55 s on 16 vCPUs (AMD EPYC).", "pydefect, image-charge correction: 2 s on 4 vCPUs (AMD EPYC).", "Its runs, timed or not, include those on its reference."]}}